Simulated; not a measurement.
{"material": "amorphous Al₇₈Ta₁₄Zr₈ oxide", "nominal_atomic_percent": {"Al": 29.1, "O": 62.69, "Ta": 5.22, "Zr": 2.99}, "how_its_cells_were_made": "The learned potential PET-MAD-S 1.6 cooled 6 melts of about 99 atoms (starting temperature 3000 to 3500 K) at 65 to 78 K/ps, with its pressure corrected to DFT's, to 45% of their starting temperature, and then to 300 K in a few ps. VASP, in r²SCAN+rVV10 without spin, then relaxed each glass's atoms and volume at 0 K. Springs kept the hot anions from pairing. So fast a quench leaves more disorder than a real glass has, and the composition may really crystallise or unmix.", "cell": "Number 4 of 6. One cell's values scatter about the glass's.", "atoms_in_the_cell": {"Al": 29, "O": 62, "Ta": 5, "Zr": 3}, "structure": {"method": "A learned potential's quench, last relaxed in r²SCAN+rVV10 by our DFT code.", "cubic_cell_side_angstrom": 10.368, "positions_angstrom": {"Al": [[1.31, 5.48, 4.43], [4.34, 0.85, 4.06], [6.17, 5.85, 6.69], [1.21, 3.05, 3.0], [4.7, 8.23, 8.33], [6.9, 3.41, 0.3], [8.21, 0.93, 5.37], [10.14, 0.34, 3.66], [9.36, 2.79, 1.08], [0.95, 5.45, 7.52], [8.85, 1.48, 8.65], [0.98, 1.02, 6.65], [7.27, 8.47, 4.86], [7.15, 0.07, 2.32], [6.51, 10.13, 9.0], [8.53, 4.76, 8.85], [6.53, 2.7, 3.28], [1.25, 1.46, 9.69], [1.6, 4.35, 0.38], [7.22, 7.75, 1.95], [3.36, 5.85, 8.62], [9.66, 5.39, 1.69], [9.88, 7.69, 3.03], [4.05, 7.72, 1.0], [9.43, 9.9, 0.16], [0.99, 7.32, 10.15], [6.16, 6.48, 9.74], [8.46, 8.06, 8.69], [10.14, 7.61, 5.85]], "O": [[0.57, 5.74, 0.5], [7.07, 2.45, 4.97], [3.81, 7.96, 6.89], [4.49, 0.17, 5.75], [3.1, 1.36, 1.48], [2.29, 10.18, 6.92], [6.71, 8.93, 3.22], [8.26, 9.37, 1.37], [3.12, 4.7, 9.97], [7.35, 9.88, 5.81], [1.67, 6.67, 8.63], [8.8, 6.91, 1.87], [5.2, 6.03, 8.14], [1.32, 8.29, 5.27], [4.42, 9.92, 8.85], [2.34, 2.19, 6.58], [6.6, 6.41, 3.05], [8.65, 4.36, 0.38], [6.25, 0.25, 0.36], [3.0, 1.5, 9.2], [5.19, 4.82, 5.57], [0.43, 6.2, 3.14], [6.32, 7.1, 5.51], [8.36, 1.74, 6.97], [10.03, 3.76, 2.43], [3.82, 2.49, 4.34], [8.32, 10.04, 8.92], [7.87, 6.41, 9.22], [8.99, 7.91, 4.53], [4.59, 2.84, 6.95], [4.03, 9.5, 1.22], [0.87, 1.36, 2.8], [2.65, 4.85, 7.22], [8.44, 0.69, 3.51], [2.11, 7.99, 1.01], [2.96, 10.14, 3.83], [7.56, 2.64, 1.82], [0.47, 5.97, 5.9], [0.71, 2.89, 0.15], [0.25, 1.31, 8.23], [4.11, 7.8, 4.23], [1.39, 3.7, 4.64], [5.88, 1.19, 8.05], [9.88, 8.26, 9.88], [6.47, 8.39, 8.54], [9.1, 1.35, 0.1], [5.74, 1.08, 3.0], [5.21, 2.61, 0.45], [3.09, 5.41, 4.51], [7.44, 4.76, 7.22], [9.27, 7.83, 7.23], [0.32, 9.22, 2.86], [4.12, 6.25, 2.09], [10.17, 0.67, 5.39], [5.96, 4.92, 0.19], [7.64, 3.0, 9.02], [5.43, 4.08, 3.03], [5.97, 7.62, 0.73], [4.0, 7.27, 9.65], [10.12, 4.52, 8.27], [0.89, 0.01, 0.25], [2.34, 3.95, 1.97]], "Ta": [[4.4, 0.84, 0.24], [3.9, 1.05, 7.4], [3.3, 3.75, 5.62], [3.07, 8.88, 5.43], [5.06, 6.13, 3.96]], "Zr": [[4.29, 4.32, 1.37], [2.06, 9.93, 1.89], [6.7, 2.89, 6.96]]}}, "density": {"method": "The volume that VASP's r²SCAN+rVV10 gave after the learned potential's quench.", "known_error": "It was 4% from the measured density (root mean square) in 45 oxide glasses and dense films.", "g_per_cm3": 4.4}, "thermal_conductivity": {"method": "Calculated by the harmonic theory of Allen and Feldman, in r²SCAN+rVV10 without spin, by our plane-wave PAW DFT code. That relaxed the cell's atoms again at its volume, to 0.003 eV/Å, and found its force constants by perturbation theory, at 500 eV and Γ. They were interpolated to 4×4×4 wavevectors, with the long-ranged forces of the Born charges. A mode's diffusivity sums its couplings to the others by the heat flux, and we gave that sum's delta function a Gaussian's standard deviation of 1.4 meV, which is four spacings of the lower half of the modes. The modes have Bose–Einstein statistics, and the structure is frozen at every temperature. Anharmonicity, the long free paths of sound waves, any electrons' heat and a film's interfaces are left out.", "known_error": "It usually reads low, and it failed its check on films. For about 55 bulk oxide glasses at room temperature, it gave a median 0.8 of the measured value, and 0.65 to 1.1 for eight in ten. About a quarter of those were measured as diffusivities, which we multiplied by our own heat capacities. For 19 oxide and nitride films the median was 0.8 too, but that range was 0.5 to 1.6, and it predicted the changes between one laboratory's films no better than assuming none. In–Zn and In–Ga–Zn oxides read 0.45 to 0.75, and no oxide of Hf or Zr could be checked. Other temperatures are nearly unchecked, and the cold values can be much lower still, as Si₃N₄'s was at 100 K.", "at_300_k_w_per_m_k": 1.15, "along_x_y_and_z_at_300_k_w_per_m_k": [1.18, 1.18, 1.09], "by_temperature_w_per_m_k": {"100 K": 0.443, "150 K": 0.695, "200 K": 0.892, "250 K": 1.04, "300 K": 1.15, "400 K": 1.29, "500 K": 1.37, "600 K": 1.42}}, "dielectric_response": {"method": "Perturbation theory in r²SCAN+rVV10 by our DFT code, on a shifted 2×2×2 mesh, with the ions' part from the harmonic modes at Γ. One soft mode can dominate that part in a cell.", "known_error": "These weren't themselves checked against measurements. In 356 oxide cells both constants were a median 2% above those of a method in VASP, whose static constant erred by about 25% against measured oxides. That one was 1.6 to 1.8 times too high for five of nine films with much La or Zr, and only 0.4 to 0.6 of the four highest measured constants, those of Nb₂O₅, SrTa₂O₆, LaLuO₃ and a bismuth borate.", "electronic_dielectric_constant": 3.27, "static_dielectric_constant": 10.7, "mean_born_charges_e": {"Al": 2.9, "O": -2.01, "Ta": 5.31, "Zr": 4.63}}, "run_times": ["r²SCAN+rVV10 relaxation, perturbation theory with a field and Allen–Feldman sums in our DFT code (99 atoms): 413 s on 16 vCPUs (AMD EPYC)."]}